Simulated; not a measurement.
{"formula": "BiTaO4", "space_group": "Pnc2", "property": "Raman spectrum", "method": {"name": "harmonic modes at Γ, from force constants, Born charges and Raman tensors by perturbation theory in r²SCAN, with Placzek's formula for a powder's areas at 532 nm and 300 K, off resonance", "program": "The DFT code, with our own scripts for the modes, their symmetries and their areas", "known_error": "In our tests on 40 insulators, half of 110 measured Raman lines were met within 1.4%, and nine in ten within 7%; the line of largest area was the one that is measured strongest in 8 of 10 crystals (whose spectra we took from memory), and no efficiency was set against a measured one."}, "notes": ["Strongest means of largest area. Widths aren't calculated, and a narrow line may stand taller.", "Only a few kinds of bond are examined in naming a mode's motion, so it may also stretch others.", "Polar modes are given at their transverse frequencies, with only the Raman area that is scattered within about 15 cm⁻¹ of those. Their longitudinal and oblique waves scatter at other frequencies, and are left out of the lines, the total and the shares.", "The vibrations are calculated without spin–orbit coupling, which can shift them with such heavy atoms.", "Stability away from Γ wasn't calculated.", "The remaining notes are on the crystal's structure and ground state.", "With spin–orbit coupling a gap in r²SCAN is usually too narrow, so it needn't be nearer the real one than the gap without."], "caution": "Some of these results are doubtful; see the notes after them.", "structure": {"cell": {"a": 5.431, "b": 5.301, "c": 5.718}, "sites": [["Bi", "2a", 0, 0, 0], ["Ta", "2b", 0.5, 0, 0.3983], ["O", "4c", 0.2023, 0.1644, 0.3031], ["O", "4c", 0.3573, 0.742, 0.1037]], "relaxed_in": "r²SCAN", "starting_structure": "a calculated one from the Alexandria database"}, "values": {"lines_allowed_by_symmetry": 33, "strongest_line_cm-1": 276, "strongest_line_percent_of_area": 9, "strongest_line_efficiency_1e-9_per_cm_per_sr": 180, "total_efficiency_1e-9_per_cm_per_sr": 1900, "lines": [{"frequency_cm-1": 61, "symmetry": "B2", "area_percent_of_strongest": 10, "kinetic_energy_and_motion": "Bi 93%"}, {"frequency_cm-1": 63, "symmetry": "B1", "area_percent_of_strongest": 15, "kinetic_energy_and_motion": "Bi 69%, Ta 20%"}, {"frequency_cm-1": 74, "symmetry": "B2", "area_percent_of_strongest": 11, "kinetic_energy_and_motion": "O 42%, Ta 32%, Bi 26%"}, {"frequency_cm-1": 101, "symmetry": "A1", "area_percent_of_strongest": 12, "kinetic_energy_and_motion": "Ta 42%, Bi 42%, O 15%"}, {"frequency_cm-1": 119, "symmetry": "B2", "area_percent_of_strongest": 42, "kinetic_energy_and_motion": "O 60%, Bi 33%"}, {"frequency_cm-1": 123, "symmetry": "B1", "area_percent_of_strongest": 20, "kinetic_energy_and_motion": "O 68%, Bi 22%"}, {"frequency_cm-1": 125, "symmetry": "A2", "area_percent_of_strongest": 3, "kinetic_energy_and_motion": "Bi 64%, Ta 32%"}, {"frequency_cm-1": 132, "symmetry": "B1", "area_percent_of_strongest": 1, "kinetic_energy_and_motion": "O 53%, Ta 38%"}, {"frequency_cm-1": 159, "symmetry": "B2", "area_percent_of_strongest": 25, "kinetic_energy_and_motion": "Ta 81%, O 18%"}, {"frequency_cm-1": 161, "symmetry": "B1", "area_percent_of_strongest": 51, "kinetic_energy_and_motion": "Bi 41%, O 39%, Ta 20%"}, {"frequency_cm-1": 165, "symmetry": "A2", "area_percent_of_strongest": 59, "kinetic_energy_and_motion": "Ta 55%, Bi 35%"}, {"frequency_cm-1": 184, "symmetry": "A1", "area_percent_of_strongest": 51, "kinetic_energy_and_motion": "O 89%"}, {"frequency_cm-1": 227, "symmetry": "B1", "area_percent_of_strongest": 67, "kinetic_energy_and_motion": "O 68%, Ta 26%"}, {"frequency_cm-1": 254, "symmetry": "B2", "area_percent_of_strongest": 2, "kinetic_energy_and_motion": "O 85%"}, {"frequency_cm-1": 276, "symmetry": "A1", "area_percent_of_strongest": 100, "kinetic_energy_and_motion": "O 89%"}, {"frequency_cm-1": 290, "symmetry": "A2", "area_percent_of_strongest": 1, "kinetic_energy_and_motion": "O 100%"}, {"frequency_cm-1": 291, "symmetry": "B2", "area_percent_of_strongest": 19, "kinetic_energy_and_motion": "O 85%"}, {"frequency_cm-1": 318, "symmetry": "B1", "area_percent_of_strongest": 17, "kinetic_energy_and_motion": "O 73%, Ta 23%"}, {"frequency_cm-1": 329, "symmetry": "A2", "area_percent_of_strongest": 25, "kinetic_energy_and_motion": "O 96%"}, {"frequency_cm-1": 372, "symmetry": "A1", "area_percent_of_strongest": 87, "kinetic_energy_and_motion": "O 96%"}, {"frequency_cm-1": 391, "symmetry": "B2", "area_percent_of_strongest": 37, "kinetic_energy_and_motion": "O 99%"}, {"frequency_cm-1": 404, "symmetry": "A1", "area_percent_of_strongest": 77, "kinetic_energy_and_motion": "O 100%"}, {"frequency_cm-1": 410, "symmetry": "A2", "area_percent_of_strongest": 3, "kinetic_energy_and_motion": "O 100%"}, {"frequency_cm-1": 424, "symmetry": "B1", "area_percent_of_strongest": 22, "kinetic_energy_and_motion": "O 99%"}, {"frequency_cm-1": 483, "symmetry": "B1", "area_percent_of_strongest": 22, "kinetic_energy_and_motion": "O 84%; stretches Ta–O"}, {"frequency_cm-1": 523, "symmetry": "A2", "area_percent_of_strongest": 13, "kinetic_energy_and_motion": "O 97%"}, {"frequency_cm-1": 545, "symmetry": "B2", "area_percent_of_strongest": 19, "kinetic_energy_and_motion": "O 95%; stretches Ta–O"}, {"frequency_cm-1": 581, "symmetry": "A1", "area_percent_of_strongest": 66, "kinetic_energy_and_motion": "O 97%; stretches Ta–O"}, {"frequency_cm-1": 591, "symmetry": "B2", "area_percent_of_strongest": 66, "kinetic_energy_and_motion": "O 95%; stretches Ta–O"}, {"frequency_cm-1": 614, "symmetry": "A2", "area_percent_of_strongest": "<1", "kinetic_energy_and_motion": "O 94%; stretches Ta–O"}, {"frequency_cm-1": 615, "symmetry": "B1", "area_percent_of_strongest": 13, "kinetic_energy_and_motion": "O 91%; stretches Ta–O"}, {"frequency_cm-1": 757, "symmetry": "A1", "area_percent_of_strongest": 96, "kinetic_energy_and_motion": "O 100%; stretches Ta–O"}, {"frequency_cm-1": 819, "symmetry": "A2", "area_percent_of_strongest": 5, "kinetic_energy_and_motion": "O 99%; stretches Ta–O"}], "optical_modes_by_where_symmetry_allows_them": {"Raman": "8A2", "Raman and infrared": "7A1 + 9B1 + 9B2"}, "mean_electronic_permittivity": 5.48}, "ground_state": {"method": "r²SCAN", "program": "dft", "energy_above_hull_meV_per_atom": 61, "magnetic_order": "none"}, "notes_on_the_results": {"notes": ["The line at 757 cm⁻¹ is 96% as strong as the strongest, so a small error could make them change places.", "In the vibration at 276 cm⁻¹, with the largest move of an atom taken as 0.1 Å, the first-order changes of length include 0.00 to +0.02 Å for Ta–O (1.90 to 1.92 Å long) and 0.00 to +0.05 Å for Bi–O (2.23 to 2.45 Å long, and changing most at 2.45).", "For the three strongest lines, the sites with at least 15% of the kinetic energy are: O2 (80%) in the A1 line at 276 cm⁻¹; O1 (86%) in the A1 line at 757 cm⁻¹; O1 (91%) in the A1 line at 372 cm⁻¹. An element's sites are numbered in the structure's order.", "The remaining notes are on the crystal's structure and ground state.", "The crystal lies 61 meV per atom above another structure of this formula, a measured one (COD 1532721) in space group Pnna.", "Without spin–orbit coupling, a wide gap in r²SCAN of an oxide of Bi is typically within about 10% of the measured edge of absorption."]}, "run_times": {"this_property": ["r²SCAN DFPT Γ-point phonons, permittivity and Born charges with their ground state (12 atoms, 54 k-points, further k-points of its own for the field's response): 21 s on 16 vCPUs (AMD EPYC).", "r²SCAN DFPT Raman tensors and χ⁽²⁾ with their ground state (12 atoms, 3×3×3 k-mesh, 4×4×4 k-mesh for the density and further k-points of its own for the field's response): 82 s on 16 vCPUs (Intel Xeon).", "Together these used 27 vCPU-minutes."]}}